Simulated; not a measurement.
{"formula": "RbCaVS4", "space_group": "P2_1/m", "property": "electric field gradients and quadrupole couplings", "method": {"name": "r²SCAN+rVV10", "program": "dft", "known_error": "In our tests on 74 crystals, 83 quadrupole couplings of various elements lay typically 10% from the measured ones, and within 25% four times in five, though small ones can be far off."}, "notes": ["The gradients are for atoms at rest. Vzz is the tensor's principal value of largest size. A coupling is the size of eQVzz/h, for the isotope's tabulated quadrupole moment Q (Stone, IAEA, INDC(NDS)-0833, 2021). A site's number counts its element's sites in the structure's order.", "The remaining notes are on the crystal's structure and ground state.", "The gap in r²SCAN+rVV10 is typically 20 to 30% too narrow, by our tests."], "caution": "Some of these results are doubtful; see the notes after them.", "values": {"sites": {"Rb": {"Vzz_1e21_V_per_m2": 2.03, "asymmetry": 0.74, "isotope": "87Rb", "quadrupole_coupling_size_MHz": 6.56, "highest_NQR_line_MHz": 3.57}, "Ca": {"Vzz_1e21_V_per_m2": 2.04, "asymmetry": 0.47, "isotope": "43Ca", "quadrupole_coupling_size_MHz": 2.01, "highest_NQR_line_MHz": 0.421}, "V": {"Vzz_1e21_V_per_m2": -1.53, "asymmetry": 0.77, "Vzz_axis": "at 85° to its shortest bond (to S)", "isotope": "51V", "quadrupole_coupling_size_MHz": 1.92, "highest_NQR_line_MHz": 0.386}, "S1": {"Vzz_1e21_V_per_m2": -0.67, "asymmetry": 0.47, "isotope": "33S", "quadrupole_coupling_size_MHz": 1.12, "highest_NQR_line_MHz": 0.582}, "S2": {"Vzz_1e21_V_per_m2": 0.97, "asymmetry": 0.94, "isotope": "33S", "quadrupole_coupling_size_MHz": 1.64, "highest_NQR_line_MHz": 0.931}, "S3": {"Vzz_1e21_V_per_m2": -1.2, "asymmetry": 0.85, "isotope": "33S", "quadrupole_coupling_size_MHz": 2.01, "highest_NQR_line_MHz": 1.12}}}, "structure": {"cell": {"a": 6.468, "b": 6.655, "c": 8.918, "beta": 108.51}, "sites": [["Rb", "2e", 0.2257, 0.25, 0.4334], ["Ca", "2e", 0.2713, 0.25, 0.9542], ["V", "2e", 0.7077, 0.25, 0.8223], ["S", "2e", 0.9035, 0.25, 0.0637], ["S", "2e", 0.9054, 0.25, 0.67], ["S", "4f", 0.5086, 0.0036, 0.2196]], "relaxed_in": "r²SCAN+rVV10", "starting_structure": "a calculated one from the Alexandria database"}, "ground_state": {"method": "r²SCAN+rVV10", "program": "dft", "energy_above_hull_meV_per_atom": 4, "magnetic_order": "none"}, "notes_on_the_results": {"notes": ["By Löwdin's projections, V's d orbitals hold 3.73 electrons, and dxy + dx²−y² − (dxz + dyz)/2 − dz² is −0.03, with z along the axis of Vzz. These counts move charge from anions to cations, so they compare only between sites with like neighbours, and to about 0.03 electron. A positive imbalance makes Vzz more positive, but uneven p orbitals, which aren't counted, often outweigh it.", "Where the asymmetry is near 1, Vzz's sign and axis say little."]}, "run_times": {"this_property": ["r²SCAN+rVV10 single point with electric field gradients (14 atoms, 120 k-points): 13 s on 16 vCPUs (Intel Xeon).", "r²SCAN+rVV10 single point (14 atoms, 120 k-points): 18 s on 16 vCPUs (Intel Xeon).", "Together these used 8.3 vCPU-minutes."]}}